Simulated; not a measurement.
{"formula": "Cu3Nb(PO4)4", "space_group": "Pm", "property": "relaxed structure and formation energy", "method": {"name": "r²SCAN", "program": "dft", "known_error": "On oxides and halides in our tests, it missed measured formation enthalpies by 0.07 eV per atom and volumes by 1% on average. Its competing phases and elements may have used any of our builds. Put on one zero, their energies agreed within 0.13 meV per atom in nine of ten, but about one magnetic run in fifty ended in another state."}, "notes": ["DFT took every step of the relaxation. No distortion of lower symmetry was looked for, except any that an order of spins or orbitals brings, so the crystal may be unstable against one.", "The hull is built from a list of measured and predicted phases of these elements, in the same method. Most of those were relaxed by a learned potential and then loosely by DFT, which in a few left the potential's cell as it was.", "In our tests the cohesive energies of 22 transition metals missed by 0.4 eV per atom on average, and a compound carries its elements' errors in proportion.", "The states at the Fermi level are averaged over about 0.1 eV.", "A label such as Cu1 counts that element's sites, in the structure's order.", "The formation energy is relative to fcc Cu, bcc Nb, black P (measured enthalpies usually start from red P or else from white P, which lies higher) and O₂ molecules.", "Without a U, r²SCAN can turn an insulating oxide or halide with moments into a metal.", "r²SCAN can give a metal moments that are too large, or that the real one lacks, and can choose the wrong order."], "caution": "Some of these results are doubtful; see the notes after them.", "values": {"formation_energy_eV_per_atom": -1.953, "energy_above_hull_meV_per_atom": 79, "cohesive_energy_eV_per_atom": 5.17, "band_gap_eV": 0.0, "states_at_fermi_level_per_eV_per_atom": 0.07, "unenhanced_sommerfeld_coefficient_mJ_per_K2_per_mol_of_atoms": 0.17, "density_g_per_cm3": 3.94, "volume_Å3_per_atom": 11.65, "magnetic_order": "ferrimagnetic", "kind_of_order_is_decided_in_this_method": false, "net_moment_μB_per_formula_unit": 2.0, "dimensions_of_bonding": 3, "is_polar": true, "nearest_neighbours_Å": {"P–O": 1.47, "Cu–O": 1.86, "Nb–O": 1.89}, "neighbours": {"Cu1": "6 O at 1.90 to 2.16 Å [CuO₆ octahedron, uneven bonds, angles 67 to 114°]", "Cu2": "6 O (4 at 1.86 to 2.05 and 2 at 2.62 Å)", "Cu3": "6 O (4 at 1.87 to 2.04 and 2 at 2.30 Å) [CuO₆ octahedron, uneven bonds, angles 64 to 119°]", "Nb": "6 O (1 at 1.89, 3 at 1.97 and 2 at 2.08 Å)", "P1, P2, P3 and P4": "4 O at 1.47 to 1.61 Å", "O1, O2, O3, O4, O6 and O8": "1 P at 1.47 to 1.54 Å and 1 Cu at 1.86 to 1.94 Å (P–O–Cu 127 to 137°)", "O5 and O7": "1 P at 1.53 to 1.61 Å and 1 Nb at 1.89 to 1.97 Å (P–O–Nb 138 to 153°)", "O9 and O11": "1 P at 1.53 to 1.56 Å and 2 Cu at 2.04 to 2.30 Å", "O10": "1 P at 1.58 Å, 1 Cu at 2.05 Å and 1 Nb at 2.08 Å", "O12": "1 P at 1.59 Å, 1 Nb at 1.97 Å (P–O–Nb 129°) and 1 Cu at 2.62 Å"}, "shortest_distances_of_other_pairs_Å": {"Cu–Nb": 3.74, "Cu–Cu": 3.78}, "lowest_mixture_of_other_formulas": [{"formula": "Cu2P2O7", "space_group": "C2/c", "share_of_atoms": 0.688, "formation_energy_eV_per_atom": -1.811, "structure_is_from": "the Materials Project"}, {"formula": "NbO(PO4)", "space_group": "P2_1/c", "share_of_atoms": 0.292, "formation_energy_eV_per_atom": -2.694, "structure_is_from": "the Materials Project"}, {"formula": "O2", "space_group": "C2/m", "share_of_atoms": 0.021, "formation_energy_eV_per_atom": -0.028, "structure_is_from": "the Materials Project"}], "energy_above_that_mixture_meV_per_atom": 79}, "structure": {"cell": {"a": 4.863, "b": 5.905, "c": 9.736, "beta": 90.91}, "sites": [["Cu", "1a", 0, 0, 0], ["Cu", "1a", 0.3284, 0, 0.5214], ["Cu", "1b", 0.522, 0.5, 0.9502], ["Nb", "1b", 0.8806, 0.5, 0.445], ["P", "1a", 0.5382, 0, 0.8234], ["P", "1a", 0.8519, 0, 0.3136], ["P", "1b", 0.0495, 0.5, 0.1206], ["P", "1b", 0.3077, 0.5, 0.6411], ["O", "1a", 0.1565, 0, 0.3478], ["O", "1a", 0.2289, 0, 0.8438], ["O", "1a", 0.58, 0, 0.6669], ["O", "1a", 0.779, 0, 0.1642], ["O", "1b", 0.0963, 0.5, 0.2852], ["O", "1b", 0.2808, 0.5, 0.7918], ["O", "1b", 0.6035, 0.5, 0.5902], ["O", "1b", 0.7385, 0.5, 0.1109], ["O", "2c", 0.1951, 0.2924, 0.0626], ["O", "2c", 0.147, 0.3041, 0.5648], ["O", "2c", 0.6957, 0.2022, 0.8913], ["O", "2c", 0.7145, 0.2106, 0.3878]], "relaxed_in": "r²SCAN", "before_relaxation": {"source": "a calculated one from the Materials Project", "space_group": "Pm", "cell": {"a": 5.006, "b": 6.04, "c": 9.899, "beta": 91.24}, "sites": [["Cu", "1a", 0, 0, 0], ["Cu", "1a", 0.3438, 0, 0.5195], ["Cu", "1b", 0.5378, 0.5, 0.9382], ["Nb", "1b", 0.9168, 0.5, 0.4413], ["P", "1a", 0.5269, 0, 0.8242], ["P", "1a", 0.8824, 0, 0.3163], ["P", "1b", 0.0375, 0.5, 0.1099], ["P", "1b", 0.3528, 0.5, 0.6314], ["O", "1a", 0.1832, 0, 0.3444], ["O", "1a", 0.2239, 0, 0.841], ["O", "1a", 0.5789, 0, 0.67], ["O", "1a", 0.7974, 0, 0.1694], ["O", "1b", 0.0936, 0.5, 0.2731], ["O", "1b", 0.3104, 0.5, 0.7808], ["O", "1b", 0.6454, 0.5, 0.5892], ["O", "1b", 0.7313, 0.5, 0.1038], ["O", "2c", 0.1768, 0.2951, 0.0531], ["O", "2c", 0.1937, 0.3078, 0.555], ["O", "2c", 0.6817, 0.1975, 0.8941], ["O", "2c", 0.7538, 0.2083, 0.3916]]}}, "notes_on_the_results": {"notes": ["Through their 6 O, Cu1 and Cu3 each share an edge with 1 P, and corners with 4 Cu (Cu–O–Cu 128 to 129°) and 4 P. Through its 6 O, Cu2 shares an edge with 1 P, and corners with 4 Nb and 4 P. Through its 6 O, Nb shares an edge with 1 P, and corners with 4 Cu and 4 P. Through its 4 O, each P shares edges with 0 to 1 Cu and 0 to 1 Nb, and corners with 2 to 4 Cu and 0 to 2 Nb.", "Started from a learned potential's guess instead, DFT ends with 21 of the 24 atoms over 0.15 Å from the places that are given, by up to 0.41 Å for Cu, in a cell that is strained by up to 5%. That is 209 meV higher for all 24 atoms together, though on another k-mesh.", "Another structure of this formula, one from the Materials Project in space group Pm too but with its atoms arranged differently, lies 9 meV per atom above the crystal.", "The magnetic order is undecided, since the lowest states are too close to rank with confidence.", "The gap depends on the order: in r²SCAN and on the same k-points, another state, with opposed spins and no net moment, has a gap of 0.21 eV.", "It has no gap, as the valence and conduction bands overlap, by at least 0.31 eV."]}, "run_times": {"relaxation_and_ground_state": ["The learned potential PET-MAD, first guess at the structure, which DFT may not use (24 atoms): 20 s on 4 vCPUs (AMD EPYC).", "r²SCAN single point, 39 runs: from 11 s (24 atoms, 96 k-points, light settings) to 3.3 min (48 atoms, 168 k-points, spin-polarised) on 16 vCPUs (AMD EPYC), summing to 25 min.", "r²SCAN single point (24 atoms, 36 k-points, spin-polarised): 40 s on 4 vCPUs (AMD EPYC).", "r²SCAN relaxation, 9 runs (spin-polarised): from 30 s (24 atoms, 48 k-points, 7 steps) to 8.5 min (48 atoms, 144 k-points, 11 steps) on 16 vCPUs (AMD EPYC), summing to 22 min.", "r²SCAN single point (48 atoms, 48 k-points, spin-polarised, light settings): 4.5 min on 16 vCPUs (AMD EPYC).", "r²SCAN single point with band energies, 4 runs (24 atoms, 336 k-points, spin-polarised): from 65 s (bands at 29 k-points) to 2.0 min (bands at 243 k-points) on 16 vCPUs (AMD EPYC), summing to 5.4 min.", "Together these used 15 vCPU-hours."]}}